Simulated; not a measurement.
{"step": "PO* → O* + P*", "face": "IrAl(110)", "about": "Part of a survey of atoms and small clusters of C, B, Si and P, some with N or O, which a precursor or co-reactant might leave in the thermal atomic layer deposition of IrAl on itself. The slab was cut from the crystal at rev-vdW-DF2's lattice (a = 3.006 Å), and is 6.5 Å thick, with its lowest 50% of atoms held and Al and Ir outermost. In rev-vdW-DF2 it had the lowest surface energy, by only 1 to 3%, of 8 endings of 5 low-index faces that aren't polar, each in its smallest cell, at chemical potentials midway between those of the film's equilibria with its two neighbouring solids. In rev-vdW-DF2's tests of this slab with Cl, CO and an adatom, a finer k-mesh than the energies' moved an energy of adsorption by up to 0.04 eV (2.2%), a wider cell (where the site was the same) by 0.02 eV (1.0%), and more held layers by 0.08 eV (4.1%), where the percentages are of those energies' mean size.", "method": "Plane-wave PAW DFT in our DFT code. rev-vdW-DF2 made the structures and vibrations, from starts that learned potentials proposed, and r²SCAN+rVV10, optB88-vdW and RPBE are single points on those structures. optB88-vdW is close kin to rev-vdW-DF2, so their agreement shows little, and RPBE has no dispersion, so it binds large fragments too weakly. A star marks what is adsorbed. Each fragment is alone in its cell on a clean face, where a film that grows is crowded and rough. Energies are electronic, with no zero-point energy unless they say so. The slab is Al32Ir32, with its lowest 32 atoms held, in a cell of 1.02 nm² by 22.5 Å, with a dipole correction. Its k-mesh is 2×2 shifted for structures and 3×3 for energies, which are extrapolated from a Gaussian smearing of 0.2 eV. Each energy had a search for lower electronic states. rev-vdW-DF2's also tested for a magnet, and the other methods have spin only where it found one. Wavenumbers are with the slab held still, so by the reduced mass the stretch of a bond to one of its atoms is too low, by up to about half where that atom is much the lighter. Reactants and products are each at their lowest found, and apart, from runs that aren't among those timed here. Atoms count as bonded within 1.22 times the sum of their covalent radii plus 0.1 Å, and hollows of different stacking aren't told apart.", "search": "The learned potential PET-MAD began 18 scans and 40 guesses with the bonds half made, and refined the lowest, which it also tried at 24 other places. Another learned potential climbed from 32 copies of the lowest tops. DFT tried 2 of the lowest paths, and a lower one may exist. Moves between sites and conformers are taken to be faster than the step. One calculator jumped between all these structures, which is the likely cause of any warning on its trajectory's energy.", "known_errors": ["Against 15 barriers of small molecules on Ru, Rh, Ir and NiAl, derived from measurements (three are those of functionals that match molecular beams, one of them RPBE), the mean absolute error was 0.41 eV (46% of the mean size) in rev-vdW-DF2, 0.50 (55%) in r²SCAN+rVV10, 0.35 (39%) in optB88-vdW and 0.16 (18%) in RPBE. On average rev-vdW-DF2 put the 7 from the gas 0.56 eV (77%) too low, the 5 splittings on the surface 0.29 eV (31%) too low and the 3 recombinations 0.28 eV (22%) too high. In rev-vdW-DF2, 29 differences between them of over 0.2 eV (0.87 on average) were 58% off, and 86% had the right sign. So rev-vdW-DF2 missed our pass mark (0.2 eV and 25%, with differences under 50% off and 85% right in sign). RPBE met it. Trends between faces are barely tested. No measured case had a halogen, a precursor or a large ligand, or was on Mo or a silicide.", "No measured case had B, Si, P, a bare cluster or a C–C scission, and the error in an energy of formation grows with each atom.", "A random 162 steps were searched again on PET-MAD alone, about three times as hard and from another seed. In rev-vdW-DF2 its top was over 0.1 eV lower (about 14% of a typical barrier) in 24, and that much higher in 11. Only 10 of the lower ones were converged saddles that lead to the products, and those were at most 0.5 eV lower.", "As a test of the program alone, VASP made r²SCAN+rVV10 single points on the same structures for 1099 steps of smaller fragments without spin. Its barriers differed from our DFT code's by a mean 0.004 eV (0.6% of their mean size), and by at most 0.03."], "outcome": "The top is a saddle that was converged on DFT's forces, with a negative curvature along its mode. DFT relaxations from its two sides gave the structures before and after it. Those could stop at 0.05 eV/Å, so either may be a shelf and no true minimum.", "top_above_the_reactants_eV": {"rev-vdW-DF2": 0.58, "r²SCAN+rVV10": 0.62, "optB88-vdW": 0.6, "RPBE": 0.72, "range": "0.14 eV, 22% of their mean size (0.04 eV without RPBE)"}, "reaction_energy_eV": {"rev-vdW-DF2": 0.0, "r²SCAN+rVV10": -0.06, "optB88-vdW": -0.01, "RPBE": 0.11, "range": "0.17 eV, of values near zero (0.06 eV without RPBE)", "signs": "differ, but only by RPBE's"}, "rates": {"about": "By transition-state theory, at kT/h over the highest in free energy of the top and the two sides, with no tunnelling, diffusion or count of equivalent paths. Where two fragments meet, a constant is per site, and is to be multiplied by both coverages. The adsorbate's atoms vibrate harmonically on a rigid slab, with imaginary modes and those under 50 cm⁻¹ raised to that, which understates the entropy of what is loosely bound.", "°C": [200, 300, 400], "forward": {"rev-vdW-DF2_zero_point_change_to_the_top_eV": -0.04, "rev-vdW-DF2_prefactor_over_the_top_at_300_°C_per_s": "6.5e+12", "log10_rate_constant_per_s": {"rev-vdW-DF2": [7.0, 8.1, 8.8], "r²SCAN+rVV10": [6.6, 7.7, 8.5], "optB88-vdW": [6.8, 7.8, 8.6], "RPBE": [5.5, 6.8, 7.8], "range": [1.5, 1.3, 1.0], "range_without_RPBE": [0.4, 0.4, 0.3]}}, "backward": {"rev-vdW-DF2_zero_point_change_to_the_top_eV": -0.02, "rev-vdW-DF2_prefactor_over_the_top_at_300_°C_per_s": "3.5e+12", "log10_rate_constant_per_s": {"rev-vdW-DF2": [6.6, 7.7, 8.4], "r²SCAN+rVV10": [5.5, 6.7, 7.6], "optB88-vdW": [6.2, 7.3, 8.1], "RPBE": [6.2, 7.4, 8.2], "range": [1.1, 1.0, 0.8], "range_without_RPBE": [1.1, 1.0, 0.8]}}}, "in_rev-vdW-DF2": {"apart": {"PO*": "O to 1 Al; P to 1 Al and 2 Ir", "O*": "O to 2 Al and 1 Ir", "P*": "P to 2 Al and 2 Ir"}, "along_the_path": {"before": {"eV_against_the_top_on_the_structures_mesh": -0.67, "parting_O1–P2_Å": 1.6, "bonded": "O to 1 Al; P to 1 Al and 2 Ir"}, "top": {"eV_against_the_top_on_the_structures_mesh": 0.0, "parting_O1–P2_Å": 2.06, "bonded": "O to 2 Al and 1 Ir; P to 2 Al and 2 Ir"}, "after": {"eV_against_the_top_on_the_structures_mesh": -0.22, "parting_O1–P2_Å": 2.91, "bonded": "O to 2 Al and 1 Ir; P to 1 Al and 2 Ir"}}, "at_the_top": {"bonds_to_the_slab_Å": {"O1–Al(s)": [1.87, 2.05], "O1–Ir(s)": [2.24], "P2–Ir(s)": [2.27, 2.35], "P2–Al(s)": [2.85, 2.85]}, "own_bonds_Å": {"O1–P2": 2.06}, "bader_charge_e": -1.03, "bader_charges_e": {"O1": -1.34, "P2": 0.31}, "work_function_eV": {"clean": 5.22, "with_it": 5.11}, "d_band_centre_of_the_bonded_atoms_when_clean_eV": -1.69, "largest_move_of_a_slab_atom_Å": 0.2, "wavenumbers_cm-1": "199i 179 237 332 370 440", "structure_Å": "O1 0.00 0.00 1.16; P2 -0.62 1.90 1.63; Al(s) -0.53 -1.69 0.12; Al(s) 1.31 0.62 -0.02; Ir(s) -1.58 0.82 -0.21; Al(s) -2.45 3.27 -0.07; Ir(s) 0.24 3.09 -0.11"}}, "run_times": ["a search for a fragment's poses with the learned potential PET-MAD (66 atoms): 85 s on 16 vCPUs (Intel Xeon).", "a search for a step's saddles with the learned potential PET-MAD (66 atoms): 476 s on 16 vCPUs (AMD EPYC).", "rev-vdW-DF2 search for a saddle and its ends in our DFT code, with the learned potential PET-MAD choosing the steps (66 atoms): 322 s on 16 vCPUs (AMD EPYC).", "rev-vdW-DF2 relaxation of a slab in our DFT code (64 atoms): 18 s on 16 vCPUs (AMD EPYC).", "rev-vdW-DF2 single point on a slab in our DFT code, with a search for lower electronic states, 3 runs (64 to 66 atoms): 18 to 173 s each on 16 vCPUs (AMD EPYC).", "r²SCAN+rVV10 single point on a slab in our DFT code, with a search for lower electronic states, 2 runs (64 to 66 atoms): 67 to 108 s each on 16 vCPUs (AMD EPYC).", "optB88-vdW single point on a slab in our DFT code, with a search for lower electronic states, 2 runs (64 to 66 atoms): 24 to 37 s each on 16 vCPUs (AMD EPYC, Intel Xeon).", "RPBE single point on a slab in our DFT code, with a search for lower electronic states, 2 runs (64 to 66 atoms): 18 to 33 s each on 16 vCPUs (AMD EPYC, Intel Xeon).", "searches for saddles and their ends with a learned potential, and not DFT (66 atoms): 22 s on one shared H100.", "rev-vdW-DF2 force constants of an adsorbate by finite differences in our DFT code (66 atoms): 218 s on 16 vCPUs (AMD EPYC)."]}